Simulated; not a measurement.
{"formula": "C7H10O6", "space_group": "P2_1", "property": "band gap", "method": {"name": "HSE06, without phonons or spin–orbit coupling, but for the values that name the coupling", "program": "dft", "known_error": "In our tests on crystals of molecules or rare-gas atoms, HSE06's gap was 2 to 4.6 eV narrower than our G₀W₀'s and 3.8 narrower than one measured band gap, though 0.3 above one edge of absorption."}, "notes": ["HSE06's band edges were sought on its k-mesh, at points where the ground state's bands lie at or near their edges, and where its own levels pointed to a narrower gap. So a place that symmetry doesn't fix is usually taken from those bands, and is only rough.", "Coordinates of k are in the reciprocal axes of the conventional cell."], "caution": "The crystal's structure or ground state is in some doubt; see the notes after the results.", "structure": {"cell": {"a": 6.515, "b": 5.232, "c": 11.055, "beta": 85.73}, "sites": [["C", "2a", -0.0215, 0, 0.2761], ["C", "2a", 0.1059, 0.3627, 0.8285], ["C", "2a", 0.1364, 0.824, 0.5865], ["C", "2a", 0.233, 0.5224, 0.911], ["C", "2a", 0.3194, 0.9264, 0.5132], ["C", "2a", 0.4385, 0.2097, 0.8028], ["C", "2a", 0.4549, 0.4725, 0.8591], ["H", "2a", 0.0202, 0.7688, 0.1189], ["H", "2a", 0.0503, 0.8632, 0.3343], ["H", "2a", 0.0919, 0.1417, 0.2424], ["H", "2a", 0.1907, 0.7239, 0.9096], ["H", "2a", 0.2789, 0.5214, 0.0857], ["H", "2a", 0.2856, 0.118, 0.4823], ["H", "2a", 0.3497, 0.8013, 0.4347], ["H", "2a", 0.3292, 0.1361, 0.0528], ["H", "2a", 0.4549, 0.9238, 0.5653], ["H", "2a", 0.4924, 0.6081, 0.7849], ["O", "2a", 0.0377, 0.404, 0.4137], ["O", "2a", 0.1885, 0.6239, 0.6553], ["O", "2a", 0.1998, 0.421, 1.0305], ["O", "2a", 0.2441, 0.1565, 0.7827], ["O", "2a", 0.3948, 0.9673, 0.0568], ["O", "2a", 0.4222, 0.5603, 0.221]], "relaxed_in": "r²SCAN+rVV10", "starting_structure": "a measured one from the Crystallography Open Database"}, "values": {"band_gap_eV": 6.29, "gap_type": "indirect", "valence_top_at": "zone-boundary point k = (0.5, 0, 0)", "conduction_bottom_at": "zone-boundary point k = (0, 0.5, 0)", "least_direct_gap_eV": 6.37, "least_direct_gap_at": "near k = (0, 0.45, 0.46)", "band_gap_with_spin_orbit_eV": 6.29}, "ground_state": {"method": "r²SCAN+rVV10", "program": "dft", "energy_above_hull_meV_per_atom": 199, "band_gap_eV": 4.9, "magnetic_order": "none"}, "notes_on_the_results": {"notes": ["Spin–orbit coupling doesn't change the gap in r²SCAN on this structure, and so is taken not to change HSE06's.", "The remaining notes are on the crystal's structure and ground state.", "The crystal's relaxation moved far from the starting structure.", "Its volume ends 10% smaller and its cell's c ends 16% shorter than in the measured structure from which it began. The calculation leaves out thermal and zero-point expansion."]}, "run_times": {"this_property": ["HSE06 single point with band energies (46 atoms, 18 k-points, bands at 7 k-points): 25 s on 16 vCPUs (AMD EPYC).", "r²SCAN single point (46 atoms, 24 k-points): 19 s on 4 vCPUs (AMD EPYC).", "r²SCAN single point (46 atoms, 108 k-points): 14 s on 16 vCPUs (AMD EPYC).", "r²SCAN single point with band energies, 3 runs (46 atoms, 24 k-points): from 12 s (bands at 26 k-points) to 24 s (bands at 69 k-points) on 16 vCPUs (AMD EPYC), summing to 48 s.", "r²SCAN+SOC single point with band energies (46 atoms, 24 k-points, with a search for the band edges over many further k-points): 2.0 min on 16 vCPUs (AMD EPYC).", "Together these used 56 vCPU-minutes.", "Of these, the runs added for a study of the band edges with spin–orbit coupling (methods run: r²SCAN, r²SCAN+SOC) used 50 vCPU-minutes.", "A calculation may also rest on runs that weren't added for it."]}}